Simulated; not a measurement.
{"formula": "Ge4Se3S", "space_group": "P-1", "property": "point defect", "of": {"defect": "N on S's site"}, "method": {"name": "r²SCAN+rVV10 supercell at one k-point, searched from several starting structures in PBEsol, corrected for its size, and set against HSE06's band edges, with the energies of the states that are stable or nearly so from a larger supercell of 144 atoms", "program": "VASP 6.6.1, with our DFT code for the band edges and the permittivity, and pydefect 0.10.1 for the correction", "known_error": "Twenty-four acceptors' levels were 0.26 eV from measured ones on average, and mostly too deep, and localised holes were up to 0.8 eV too deep; formation energies were 0.5 eV off for Schottky and Frenkel pairs, nearly all in halides, and a like calculation of neutral oxygen vacancies was 0.8 eV off; those tests had no larger supercell, with which 21 acceptors' error fell from 0.22 to 0.16 eV."}, "notes": ["Charges from +1 to −1 were calculated, in a supercell of 64 atoms whose images lie 11.8 Å apart. There, at one mean-value k-point, away from Γ, VASP relaxed 14 defect structures with PBEsol, and then, with r²SCAN+rVV10, the best at each charge that the defect held. A relaxation stops, often at its first step in the second functional, once it is predicted to gain under 4 meV more in the first or 8 meV in the second, and that gain is counted. One that runs out of steps may have up to 50 meV left. The size correction (after Kumagai and Oba) uses a static permittivity of 17 to 22 by axis.", "N₂ is taken as no richer than at 1000 K and 1 bar, and all else is at 0 K.", "The remaining notes are on the crystal's structure and ground state.", "The gap in r²SCAN+rVV10 is typically 20 to 30% too narrow, by our tests."], "caution": "Some of these results are doubtful; see the notes after them.", "structure": {"cell": {"a": 5.877, "b": 5.877, "c": 11.481, "alpha": 101.78, "beta": 102.24, "gamma": 100.62}, "sites": [["Ge", "2i", 0.1279, 0.2457, 0.1247], ["Ge", "2i", 0.2415, 0.6162, 0.6207], ["Ge", "2i", 0.244, 0.8698, 0.3799], ["Ge", "2i", 0.3624, 0.255, 0.8678], ["Se", "2i", 0.2074, 0.6968, 0.1511], ["Se", "2i", 0.2975, 0.8065, 0.8499], ["Se", "2i", 0.3034, 0.2988, 0.3547], ["S", "2i", 0.1889, 0.2113, 0.6501]], "relaxed_in": "r²SCAN+rVV10", "starting_structure": "an ordered model of a disordered alloy, made by putting other elements into a structure from the Materials Project or the Crystallography Open Database and relaxing it with the learned potential PET-OMat"}, "values": {"host_band_gap_eV": 1.45, "stable_charges": [0, -1], "further_charges_may_be_stable": true, "transition_levels": [{"charges": "0/-1", "above_valence_band_eV": 0.17, "below_conduction_band_eV": 1.28}], "formation_energy_with_fermi_level_at_valence_band_top_eV": {"+1": 2.63, "0": 2.32, "-1": 2.49}, "formation_energy_with_fermi_level_in_mid_gap_eV": 1.76, "growth_for_these_energies": {"favours_the_defect": "most", "chemical_potentials_from_elements_at_0_K_eV": {"N": -1.03, "S": -0.6}, "in_equilibrium_with": ["the phases into which the crystal would decompose, in its place", "elemental Ge", "N₂ gas at 1000 K and 1 bar", "solid GeSe from Alexandria"]}, "unpaired_electrons": {"0": 1, "-1": 0}}, "ground_state": {"method": "r²SCAN+rVV10", "program": "our DFT code", "energy_above_hull_meV_per_atom": 31, "magnetic_order": "none"}, "notes_on_the_results": {"notes": ["Aligned by the mean electrostatic potential, HSE06's valence-band top lies 0.15 eV below r²SCAN+rVV10's, and its conduction-band bottom 0.21 eV above r²SCAN+rVV10's, whose gap is 1.10 eV with the supercell's settings. Unless it is said below, a deep level stays put while those edges move, so its depth changes by that edge's shift.", "With r²SCAN+rVV10, VASP also relaxed the states that are stable or nearly so in a larger supercell, of 144 atoms whose images lie 15.6 Å apart, and corrected them likewise. That changed their energies by −0.06 eV at 0, +0.01 eV at 0 with the hole trapped and −0.03 eV at −1. The results include those changes, while the structures, the relaxation that follows a capture and any other state's energy are the first cell's. Counting from the valence-band top, the first cell alone gave (0/−1) at 0.21 eV.", "At the level (0/−1) the hole is localised on and around one Ge (one with 1 N and 2 Se neighbours), though it is at the point of spreading. Its energy is taken from the orbital that it empties, in the distorted cell with that orbital filled, since r²SCAN would spread it out, and moves with the valence-band top from r²SCAN to HSE06. It isn't known whether the defect can turn positive, since no starting structure put a second hole into the first one's distortion.", "At a charge of −1, it has 3 Ge at 1.93 Å, where S had 3 Ge at 2.44 Å, and lies 0.4 Å off the site. At a charge of 0 the defect has the localised hole. 22% of its orbital is on one Ge, with 13% on one N and 28% in all on four Se nearby. The Ge's bond to N, of 1.93 Å, shortens by 0.04 Å, and its 2 bonds to Se, of 2.66 Å, shorten by 0.12 Å. The Ge moves 0.20 Å relative to those neighbours.", "These energies put the crystal 31 meV per atom above its competing phases of other formulas, so it is taken as level with them, which narrows the chemical potentials' range or fixes them.", "The following capture's numbers are only for information, and aren't settled, since the carrier is loosely trapped, and in GaN such a one's emission came out 0.8 eV too low. At a charge of 0 the defect can capture an electron from the conduction-band bottom, which frees 1.28 eV. The atoms then move, by 2.6 amu^½ Å in mass-weighted distance, and give 0.27 eV to phonons, so the emission peaks at 1.02 eV. Of that relaxation, 0.06 eV is the correction for the cell's size, mostly for the ions' polarisation beyond it. The motion and its forces are only those within the cell. By the forces that set off that motion, the phonons' mean energy is 34 meV, and so the Huang–Rhys factor is 7.8. That makes the band 0.22 eV wide at half its height in the cold, and 0.29 eV at 300 K. The two states' parabolas cross 0.97 eV up, which is the classical barrier to capture without light. Any error in HSE06's gap passes into these energies.", "At a charge of +1, where it isn't stable, the last carriers may be the band's own, which only so small a cell holds near the defect. At a charge of 0 the hole is no deeper than so loose a carrier can come out too deep, so it may not be localised at all. In GaN, two holes that spread as far over their neighbours as this one still came out about 0.2 eV too deep in the larger supercell. Only the nearest neighbours are listed, so longer bonds may be left out."]}, "run_times": {"this_property": ["Our DFT code, r²SCAN single point (16 atoms, 32 k-points): 13 s on 4 vCPUs (AMD EPYC).", "Our DFT code, r²SCAN single point (16 atoms, 140 k-points): 18 s on 16 vCPUs (AMD EPYC).", "Our DFT code, r²SCAN single point with band energies, 3 runs (16 atoms): from 8 s (60 k-points, bands at 4 k-points) to 20 s (32 k-points, bands at 133 k-points) on 16 vCPUs (AMD EPYC), summing to 41 s.", "Our DFT code, r²SCAN single point with band energies (16 atoms, 32 k-points, bands at 15 k-points): 17 s on 4 vCPUs (AMD EPYC).", "Our DFT code, HSE06 single point with band energies (16 atoms, 60 k-points, bands at 9 k-points): 6.8 min on 32 vCPUs (AMD EPYC).", "Our DFT code, r²SCAN DFPT Γ-point phonons, permittivity and Born charges with their ground state (16 atoms, 84 k-points, 216-point k-mesh for the density and further k-points of its own for the field's response): 7.6 min on 16 vCPUs (AMD EPYC).", "pydefect, finite-size charge corrections, 21 runs: 2 to 6 s each on 4 vCPUs (AMD EPYC), summing to 69 s.", "Its runs, timed or not, include those on the perfect crystal, and any on an element, but not those behind its hull of competing phases."]}}